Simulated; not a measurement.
{"formula": "C18H12Br2N2Pd", "space_group": "P-1", "property": "band gap", "method": {"name": "HSE06, without phonons or spin–orbit coupling, but for the values that name the coupling", "program": "dft", "known_error": ""}, "notes": ["HSE06's band edges were sought on its k-mesh, at points where the ground state's bands lie at or near their edges, and where its own levels pointed to a narrower gap. So a place that symmetry doesn't fix is usually taken from those bands, and is only rough.", "Coordinates of k are in the reciprocal axes of the conventional cell."], "structure": {"cell": {"a": 8.892, "b": 8.805, "c": 11.08, "alpha": 73.95, "beta": 70.02, "gamma": 88.13}, "sites": [["N", "2i", 0.0528, 0.2343, 0.2791], ["N", "2i", 0.093, 0.711, 0.489], ["H", "2i", 0.0242, 0.6136, 0.9279], ["H", "2i", 0.0449, 0.1354, 0.8163], ["H", "2i", 0.1367, 0.4114, 0.8349], ["H", "2i", 0.1929, 0.0775, 0.6038], ["H", "2i", 0.1626, 0.7111, 0.0607], ["H", "2i", 0.313, 0.0499, 0.4243], ["H", "2i", 0.3118, 0.4989, 0.4665], ["H", "2i", 0.3721, 0.5217, 0.0602], ["H", "2i", 0.386, 0.2708, 0.7769], ["H", "2i", 0.4423, 0.4108, 0.2662], ["H", "2i", 0.4511, 0.0269, 0.199], ["H", "2i", 0.4848, 0.1217, 0.9561], ["Pd", "2i", 0.1855, 0.7354, 0.6299], ["C", "2i", 0.0098, 0.1833, 0.7293], ["C", "2i", 0.0357, 0.2028, 0.5033], ["C", "2i", 0.0907, 0.149, 0.6116], ["C", "2i", 0.0852, 0.3269, 0.0456], ["C", "2i", 0.1183, 0.1744, 0.3736], ["C", "2i", 0.1165, 0.7149, 0.2639], ["C", "2i", 0.1368, 0.2388, 0.1494], ["C", "2i", 0.1632, 0.6583, 0.379], ["C", "2i", 0.1746, 0.3386, 0.9145], ["C", "2i", 0.1958, 0.665, 0.1489], ["C", "2i", 0.2623, 0.098, 0.3468], ["C", "2i", 0.2801, 0.5462, 0.378], ["C", "2i", 0.284, 0.1633, 0.1161], ["C", "2i", 0.3124, 0.5592, 0.1493], ["C", "2i", 0.3171, 0.26, 0.881], ["C", "2i", 0.341, 0.0872, 0.22], ["C", "2i", 0.3525, 0.4973, 0.2652], ["C", "2i", 0.3706, 0.1748, 0.9805], ["Br", "2i", 0.2809, 0.8154, 0.7857], ["Br", "2i", 0.4663, 0.7526, 0.4888]], "relaxed_in": "r²SCAN+rVV10", "starting_structure": "a measured one from the Crystallography Open Database"}, "values": {"band_gap_eV": 2.53, "gap_type": "indirect, but nearly direct", "valence_top_at": "Γ", "conduction_bottom_at": "zone-boundary point k = (0, 0.5, 0.5)", "least_direct_gap_eV": 2.55, "least_direct_gap_at": "near k = (0.18, 0.27, 0.54)", "band_gap_with_spin_orbit_eV": 2.47}, "ground_state": {"method": "r²SCAN+rVV10", "program": "dft", "energy_above_hull_meV_per_atom": 223, "band_gap_eV": 1.8, "magnetic_order": "none"}, "notes_on_the_results": {"notes": ["The gap with spin–orbit coupling is HSE06's, less the 0.06 eV that the coupling takes from the gap in r²SCAN on this structure."]}, "run_times": {"this_property": ["HSE06 single point with band energies (70 atoms, 12 k-points, bands at 8 k-points): 96 s on 32 vCPUs (Intel Xeon).", "r²SCAN single point, 2 runs (70 atoms): 22 s (18 k-points) and 53 s (72 k-points) on 16 vCPUs (Intel Xeon).", "r²SCAN single point with band energies, 3 runs (70 atoms, 18 k-points): from 22 s (bands at 15 k-points) to 55 s (bands at 68 k-points) on 16 vCPUs (Intel Xeon), summing to 2.0 min.", "r²SCAN+SOC single point with band energies (70 atoms, 18 k-points, with a search for the band edges over many further k-points): 53 s on 16 vCPUs (Intel Xeon).", "Together these used 2.0 vCPU-hours.", "Of these, the runs added for a study of the band edges with spin–orbit coupling (methods run: r²SCAN, r²SCAN+SOC) used 67 vCPU-minutes.", "A calculation may also rest on runs that weren't added for it."]}}